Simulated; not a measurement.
{"formula": "In2O3", "space_group": "Ia-3", "property": "point defect", "of": {"defect": "Ni on In's site", "site": ["In", "8a", 0, 0, 0]}, "method": {"name": "HSE06 supercell at one k-point, with the atoms relaxed from where r²SCAN left them after a search in PBEsol, and corrected for its size", "program": "VASP 6.6.1, with our DFT code for the band gap and the permittivities, and pydefect 0.10.1 for the correction", "known_error": "Twelve levels of V to Ni in five semiconductors, none an oxide or halide, lay 0.2 eV too near the valence band on average and up to 0.75; those tests had no relaxation in the hybrid. This method failed a later check on 3d metals on a host atom's site, though it would have passed without the cases in Ge. It missed 10 of 29 measured levels, and we allowed at most a fifth. With each missed one put at a band edge, it was off by 22% of the gap on average, and a guess of mid-gap by 22%. That leaves out 16 more, which it hadn't settled or hadn't been run for. Of the 14 in hosts other than Ge it missed 1, and was off by 9%, against that guess's 22%."}, "notes": ["Only the nearest neighbours are listed, so longer bonds may be left out. An element's sites are numbered in the order in which the structure lists them.", "The remaining notes are on the crystal's structure and ground state.", "The gap of an oxide of Zn, Cd, In or tetravalent Sn in r²SCAN is often half the real one."], "caution": "Some of these results are doubtful; see the notes after them.", "structure": {"cell": {"a": 10.158}, "sites": [["In", "8a", 0, 0, 0], ["In", "24d", 0.2839, 0, 0.25], ["O", "48e", 0.0954, 0.1402, 0.6321]], "relaxed_in": "r²SCAN", "starting_structure": "a measured one from the Crystallography Open Database"}, "values": {"stable_charges": null, "transition_levels": null}, "ground_state": {"method": "r²SCAN", "program": "our DFT code", "energy_above_hull_meV_per_atom": 0, "magnetic_order": "none"}, "notes_on_the_results": {"notes": ["Charges from +1 to −3 were calculated, in a supercell of 80 atoms whose images lie 10.2 Å apart. There, at one mean-value k-point, away from Γ, VASP relaxed 76 defect structures with PBEsol, and then, with r²SCAN, the best at each charge that the defect held. A relaxation stops, often at its first step in the second functional, once it is predicted to gain under 4 meV more in the first or 8 meV in the second, and that gain is counted. One that runs out of steps may have up to 50 meV left. The size correction (after Kumagai and Oba) uses a static permittivity of 10.5. Each of two sites of In had its own search through the charges. The numbers here are for the site In1, on which the defect costs least in PBEsol at a charge of −1.", "The defect's levels aren't settled, since at a charge of −3 a run didn't finish or didn't settle. The study goes on without counting those runs of the defect, so none of the numbers below is settled. That leaves no calculated state at a charge of −3, though one there may be stable. It may lie far lower, so any formation energy below may be far too high, and any charge beyond those that were calculated is a guess.", "VASP then relaxed the perfect cell and three of the defect's structures in HSE06, on the same lattice. The perfect cell's atoms hardly moved. The valence-band top is the perfect cell's highest level, moved by r²SCAN's step from its k-point to the true top, and the gap of 2.6 eV is HSE06's by our DFT code.", "As the Fermi level rises through the gap, the defect's charge goes from +1 to 0, then −1. (+1/0) lies 0.97 eV above the valence-band top and 1.62 eV below the conduction-band bottom. (0/−1) lies 1.39 eV above the valence-band top and 1.21 eV below the conduction-band bottom.", "Counting from the valence-band top, the study from r²SCAN's energies, in the same gap, has (+1/0) at 1.63 eV; (0/−1) at 2.00 eV.", "At a charge of −1, with two unpaired electrons and 88% of the atoms' spin on one Ni, it has 6 O at 2.13 Å, where In had 6 O at 2.18 Å. At a charge of 0, with one unpaired electron and 76% of the atoms' spin on one Ni, it has 6 O at 1.95 to 2.17 Å, where In had 6 O at 2.18 Å. At a charge of +1, it has 6 O at 1.94 Å, where In had 6 O at 2.18 Å.", "The defect's own relaxation in HSE06 gained 0.01 eV at +1, 0.03 eV at 0 and 0.05 eV at −1.", "At a charge of −1 the defect can capture a hole from the valence-band top, which frees 1.39 eV. Its luminescence isn't settled, since its levels aren't, so these numbers are only for information. The atoms then move, by 2.0 amu^½ Å in mass-weighted distance, and give 0.86 eV to phonons, so the emission peaks at 0.53 eV. Of that relaxation, 0.25 eV is the correction for the cell's size, mostly for the ions' polarisation beyond it. The motion and its forces are only those within the cell. By the forces that set off that motion, the phonons' mean energy is 46 meV, and so the Huang–Rhys factor is 19. That makes the band 0.47 eV wide at half its height in the cold, and 0.55 eV at 300 K. The two states' parabolas cross 0.08 eV up, which is the classical barrier to capture without light. Any error in HSE06's gap passes into these energies.", "At a charge of −3 at least one starting structure didn't settle, or rearranged the whole cell, and is left out. Where Ni has a partly filled d or f shell, its levels are less sure, since its starting structures and spins come from semilocal functionals, and a hybrid too can misplace such a shell.", "The levels on the other site are only for information, and are from r²SCAN's energies, counted from HSE06's valence-band top. On In2 it costs 0.46 eV more in mid-gap, and has (+3/+1) at 0.37 eV; (+1/0) at 1.30 eV; (0/−1) at 2.06 eV.", "No functional gave this defect settled charges or levels, so there are none to compare.", "Across a series of dopants on In's site in this crystal, r²SCAN and HSE06 mostly agree on the trend of the levels that both give as values. Among 13 dopants, 40 pairs of those levels have the same charges and lie at least 5% of the gap apart in some functional, and both put 38 of these pairs in the same order. That leaves out any level that one of them doesn't settle, on which they may agree less. On whether a dopant can turn positive, negative, both or neither anywhere in the gap, they agree for 12 of the 14 whose stable charges both give. DD-RSH-CAM has too few of those levels to be compared."]}, "run_times": {"this_property": ["Our DFT code, r²SCAN single point (40 atoms, 3×3×3 k-mesh): 7 s on 4 vCPUs (AMD EPYC).", "Our DFT code, HSE06 single point with band energies (40 atoms, 3×3×3 k-mesh, bands at 4 k-points): 1.7 min on 32 vCPUs (AMD EPYC).", "Our DFT code, r²SCAN single point with band energies (40 atoms, 32 k-points, bands at 4 k-points): 18 s on 4 vCPUs (AMD EPYC).", "Our DFT code, r²SCAN DFPT Γ-point phonons, permittivity and Born charges with their ground state (40 atoms, 3×3×3 k-mesh, further k-points of its own for the field's response): 2.6 min on 16 vCPUs (AMD EPYC).", "pydefect, finite-size charge corrections, 82 runs: 2 to 4 s each on 4 vCPUs, summing to 3.1 min.", "Its runs, timed or not, include those on the perfect crystal, and the semilocal search for the defect's structures."]}}